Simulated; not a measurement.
{"formula": "Tl2SmErS4", "space_group": "P2/m", "property": "refractive index and optical absorption", "method": {"name": "r²SCAN+rVV10 by independent particles, moved to HSE06's gap, without excitons, local fields, phonons or spin–orbit coupling", "program": "our DFT code", "known_error": "We have no test with 4f electrons held in the core, and in our tests on 54 other crystals with direct gaps over 1.2 eV, it missed the refractive index measured below the gap by 3% on average."}, "notes": ["If p, d or f levels of Tl form a band edge, spin–orbit coupling mixes them, which can brighten a weak or forbidden transition, though not one that parity forbids, and can shrink the spread between polarisations. The 4f electrons of Sm and Er are held in the core, so every transition from or to them is missing, and the real crystal can absorb light below these onsets.", "Spin–orbit coupling, which is left out, narrows the band gap by an estimated 0.12 eV, but hardly changes the least direct one.", "The onsets share the error of HSE06's gap. In our tests on six semiconductors with 4f electrons in the core, HSE06's gap was narrower than the measured one, mostly an edge of absorption, by 0.35 eV on average and by up to 0.6.", "Coordinates of k are in the reciprocal axes of the conventional cell.", "The remaining notes are on the crystal's structure and ground state.", "Sm and Er are calculated as trivalent, with their 4f electrons held in the core, so those moments and levels are left out. Their PAW files are pslibrary's, regenerated with an added f projector that was set by agreement with VASP.", "Sm's empty 4f level may really lie below the conduction band, and narrow the gap.", "The gap in r²SCAN+rVV10 is typically 20 to 30% too narrow, by our tests.", "With spin–orbit coupling a gap in r²SCAN+rVV10 is usually too narrow, so it needn't be nearer the real one than the gap without.", "The ground state's values with spin–orbit coupling are our DFT code's without it, plus the changes that VASP finds in r²SCAN, since our DFT code can't add it with our PAW files that hold 4f electrons in the core."], "caution": "The crystal's structure or ground state is in some doubt; see the notes after the results.", "values": {"refractive_index_at_long_wavelengths": 2.59, "electronic_permittivity": 6.69, "refractive_index_at_589_nm": 2.77, "refractive_index_at_589_nm_by_polarisation": {"along b": 2.74, "along a": 2.74, "perpendicular to the ab plane": 2.82}, "birefringence_at_long_wavelengths": 0.07, "birefringence_at_589_nm": 0.088, "abbe_number": null, "onset_of_direct_absorption_at_1_per_μm_eV": 3.15, "onset_above_band_gap_eV": 1.16, "onset_of_direct_absorption_at_10_per_μm_eV": 3.72, "direct_absorption_at_589_nm_per_μm": 0, "efficiency_of_an_ideal_solar_cell_0.5_μm_thick_by_direct_absorption_percent": 2.5}, "structure": {"cell": {"a": 6.954, "b": 4.012, "c": 7.805, "beta": 107.25}, "sites": [["Tl", "1a", 0, 0, 0], ["Tl", "1e", 0.5, 0.5, 0], ["Sm", "1f", 0, 0.5, 0.5], ["Er", "1g", 0.5, 0, 0.5], ["S", "2m", 0.2417, 0, 0.7028], ["S", "2n", 0.274, 0.5, 0.3005]], "relaxed_in": "r²SCAN+rVV10", "starting_structure": "a calculated one from the Alexandria database"}, "ground_state": {"method": "r²SCAN+rVV10", "program": "our DFT code", "energy_above_hull_meV_per_atom": 4, "magnetic_order_without_4f_moments": "none"}, "notes_on_the_results": {"notes": ["Every transition is moved up by 0.43 eV, which makes the least direct gap 2.29 eV, as in HSE06. The band gap in HSE06 is 1.99 eV, and without phonons nothing is absorbed between the two.", "The transition across r²SCAN+rVV10's least direct gap, at the zone-boundary point k = (0, 0, 0.5), is weak: its Kane energy 2|p|²/m is 0.04 eV, as a mean over polarisations. The first transition at that point whose mean Kane energy is 1 eV or more lies 1.78 eV higher.", "Direct absorption that is under 1 per μm, but can still matter in a thick piece, begins at the least direct gap of 2.29 eV.", "Some polarisation reaches 1 per μm at 3.09 eV, and at 3.30 eV all of them do, a spread of 0.21 eV. The first polarisation lies nearly perpendicular to the ab plane and the last at 7° from a, 79° apart.", "Up to 9 eV, the mean ε₂, smoothed by 0.1 eV, has a peak of 15 at 4.6 eV.", "The mean index rises by 0.1548 from 656 to 486 nm, for an Abbe number of 11.4, which doesn't count, since the crystal absorbs at or near those wavelengths.", "Sunlight (AM1.5G) offers 14.7 mA/cm² above the band gap of 1.99 eV, of which a film 500 nm thick on a mirror, with no reflection at its front, absorbs 1.7 by direct transitions. With only the radiative loss of a perfect absorber with that gap, a film's efficiency would be 2.5%. With so indirect a gap a real film also absorbs with a phonon's help, as silicon does, and could be far more efficient.", "The remaining notes are on the crystal's structure and ground state.", "The ground state's band edges weren't searched for again with spin–orbit coupling, so its gap with that may be too wide."]}, "run_times": {"this_property": ["Our DFT code, HSE06 single point with band energies (8 atoms, 50 k-points, bands at 5 k-points): 1.9 min on 16 vCPUs (Intel Xeon).", "Our DFT code, r²SCAN+rVV10 single point with independent-particle optics (8 atoms, 80 k-points, 85 bands, k·p interpolation between the k-points): 45 s on 4 vCPUs (Intel Xeon).", "Our DFT code, r²SCAN+rVV10 single point with independent-particle optics (8 atoms, 80 k-points, 1 k-point for the optics, 25 empty bands): 23 s on 4 vCPUs (Intel Xeon).", "Together these used 34 vCPU-minutes."]}}